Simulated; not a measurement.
{"formula": "CsNaSeCl6", "space_group": "P312", "property": "electric field gradients and quadrupole couplings", "method": {"name": "r²SCAN+rVV10", "program": "dft", "known_error": "In our tests on 74 crystals, 83 quadrupole couplings of various elements lay typically 10% from the measured ones, and within 25% four times in five, though small ones can be far off."}, "notes": ["The gradients are for atoms at rest. Vzz is the tensor's principal value of largest size. A coupling is the size of eQVzz/h, for the isotope's tabulated quadrupole moment Q (Stone, IAEA, INDC(NDS)-0833, 2021).", "The remaining notes are on the crystal's structure and ground state.", "The gap of a halide in r²SCAN+rVV10 is typically 25 to 35% too narrow, by our tests."], "structure": {"cell": {"a": 6.775, "c": 7.517}, "sites": [["Cs", "1a", 0, 0, 0], ["Na", "1d", "1/3", "2/3", 0.5], ["Se", "1f", "2/3", "1/3", 0.5], ["Cl", "6l", 0.3837, 0.0369, 0.6876]], "relaxed_in": "r²SCAN+rVV10", "starting_structure": "a calculated one from the Alexandria database"}, "values": {"sites": {"Cs": {"Vzz_1e21_V_per_m2": -5.8, "asymmetry": 0.0, "isotope": "133Cs", "quadrupole_coupling_size_MHz": 0.481, "highest_NQR_line_MHz": 0.103}, "Na": {"Vzz_1e21_V_per_m2": 0.4, "asymmetry": 0.0, "isotope": "23Na", "quadrupole_coupling_size_MHz": 1.0, "highest_NQR_line_MHz": 0.5}, "Se": {"Vzz_1e21_V_per_m2": 0.23, "asymmetry": 0.0}, "Cl": {"Vzz_1e21_V_per_m2": 22.2, "asymmetry": 0.09, "Vzz_axis": "towards a neighbouring Se", "isotope": "35Cl", "quadrupole_coupling_size_MHz": 43.9, "highest_NQR_line_MHz": 22.0}}}, "ground_state": {"method": "r²SCAN+rVV10", "program": "dft", "energy_above_hull_meV_per_atom": 83, "magnetic_order": "none"}, "notes_on_the_results": {"notes": ["Among the atoms of Cl, Vzz lies along 6 different directions.", "By Löwdin's projections, Cl's p orbital along the axis of Vzz holds 1.53 electrons, and the two across it 1.94 each on average. These counts move charge from anions to cations, so they compare only between sites with like neighbours, and to about 0.03 electron. In our tests such counts followed large changes of a gradient, but not always those of about 10%."]}, "run_times": {"this_property": ["r²SCAN+rVV10 single point with electric field gradients (9 atoms, 150 k-points): 37 s on 4 vCPUs (Intel Xeon).", "r²SCAN+rVV10 single point (9 atoms, 150 k-points): 20 s on 4 vCPUs (AMD EPYC).", "Together these used 3.8 vCPU-minutes."]}}